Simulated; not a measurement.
{"formula": "HgV2(P2O7)2", "space_group": "P-1", "property": "magnetic ordering temperature, exchange couplings and magnons", "method": {"name": "r²SCAN+U (U = 1 eV on V) fit to collinear orders' energies, with a classical Monte Carlo", "program": "The DFT code and UppASD 6.0.2", "known_error": "On oxides and fluorides with a U it was mostly too low, and came within a quarter of the measured ordering temperature for 7 of 9 in our first test but only 1 of 11 in a second, where it gave 0.1 to 2 times the measured one, and it was far too high for a ferromagnetic iodide."}, "notes": ["These values belong to the calculated collinear order, which may well not be the real one, and another order would have others.", "The couplings are from the energies of collinear orders, with the relaxed crystal held. 26 runs were made, in cells of up to 42 atoms. The k-meshes have 20 to 40 points.", "The model leaves out anisotropy, which can hold a collinear order against a small gain.", "The Curie–Weiss temperature is much rougher than an ordering temperature, and can have the wrong sign where couplings compete.", "A coupling's neighbours are the number of such pairs that an atom of its first site has, on average.", "With the same couplings, quantum spins S would have mean-field and Curie–Weiss temperatures (S + 1)/S times as large as these classical ones.", "With a U the couplings and magnons may still be too strong. Classical spins order too low, which can hide that in the temperature.", "An element's sites are numbered as they come in the structure.", "The values leave out spin–orbit coupling.", "The remaining notes are on the crystal's structure and ground state.", "In our tests on oxides, the gap in r²SCAN with a U missed measured ones by 0.5 eV on average, and was about as often too wide as too narrow.", "r²SCAN+U can choose the wrong magnetic order, or give one to a crystal that really has none."], "caution": "Some of these results are doubtful; see the notes after them.", "structure": {"cell": {"a": 4.86, "b": 6.916, "c": 8.114, "alpha": 93.03, "beta": 93.28, "gamma": 106.1}, "sites": [["Hg", "1a", 0, 0, 0], ["V", "1b", 0, 0, 0.5], ["V", "1e", 0.5, 0.5, 0], ["P", "2i", 0.0286, 0.6406, 0.7577], ["P", "2i", 0.3804, 0.7576, 0.3071], ["O", "2i", 0.1234, 0.8188, 0.6589], ["O", "2i", 0.1332, 0.3034, 0.0901], ["O", "2i", 0.1737, 0.8873, 0.3108], ["O", "2i", 0.2071, 0.5317, 0.3479], ["O", "2i", 0.2673, 0.5569, 0.8169], ["O", "2i", 0.3747, 0.1918, 0.5623], ["O", "2i", 0.4702, 0.742, 0.1293]], "relaxed_in": "r²SCAN+U (U = 1 eV on V)", "starting_structure": "a measured one from the Crystallography Open Database"}, "values": {"curie_temperature_K": null, "mean_field_temperature_K": null, "curie_weiss_temperature_K": 3.5, "model_keeps_the_order": false, "magnon_bandwidth_meV": null, "mean_spins_with_what_they_induce_μB": {"V1": 2.0, "V2": 2.0}, "chief_couplings": [{"pair": "V1–V1", "distance_Å": 4.86, "neighbours": 2, "J_meV": 0.39}, {"pair": "V1–V1", "distance_Å": 6.92, "neighbours": 2, "J_meV": -0.01}, {"pair": "V1–V1", "distance_Å": 7.27, "neighbours": 2, "J_meV": 0.03}, {"pair": "V1–V1", "distance_Å": 8.11, "neighbours": 2, "J_meV": 0.02}, {"pair": "V2–V2", "distance_Å": 4.86, "neighbours": 2, "J_meV": 0.17}, {"pair": "V2–V2", "distance_Å": 6.92, "neighbours": 2, "J_meV": -0.09}, {"pair": "V2–V2", "distance_Å": 7.27, "neighbours": 2, "J_meV": -0.52}, {"pair": "V2–V2", "distance_Å": 8.11, "neighbours": 2, "J_meV": 0.0}, {"pair": "V1–V2", "distance_Å": 5.2, "neighbours": 2, "J_meV": 0.32}, {"pair": "V1–V2", "distance_Å": 5.68, "neighbours": 2, "J_meV": 0.05}, {"pair": "V1–V2", "distance_Å": 6.22, "neighbours": 2, "J_meV": 0.06}, {"pair": "V1–V2", "distance_Å": 6.27, "neighbours": 2, "J_meV": 0.03}]}, "ground_state": {"method": "r²SCAN+U", "program": "dft", "energy_above_hull_meV_per_atom": 0, "magnetic_order": "ferromagnetic", "kind_of_order_is_decided_in_this_method": false}, "notes_on_the_results": {"notes": ["They are fitted to E = −Σ J e·e over pairs of unit vectors, so a positive J favours parallel spins. There are 14 couplings, out to 9.2 Å, which take in those of longer bonds. Of the couplings, 2 are too small to tell from none, and taken as none. The fit has no separate term for 2 bonds within that reach. The fit misses the energies by 0.00 meV per spin, where those energies span 1.6 meV per spin. One of the orders lies 0.41 meV per spin below the calculated order.", "All of one atom's couplings add up to: V1 +1.76, V2 +0.04 meV.", "Cooled in UppASD, the model ends in another collinear order, 0.41 meV per spin below this order. That gain is 47.4% of the cooled state's energy. In that state the V1–V2 pairs at 5.68 Å that are parallel in this order have a mean cosine of −1.00, and the V2–V2 pairs at 7.27 Å that are parallel in this order have a mean cosine of −1.00.", "In a classical Monte Carlo (UppASD) the cooled state orders at 4.6 K, against 7.2 K in mean field. Since that state isn't the collinear order that was calculated, neither of its temperatures is given as a value.", "The remaining notes are on the crystal's structure and ground state.", "The magnetic order is undecided, since the lowest states are too close to rank with confidence.", "The gap depends on the order: in r²SCAN+U and on the same k-points, another state, with opposed spins and no net moment, has a gap that is 0.11 eV wider."]}, "run_times": {"this_property": ["r²SCAN+U single point, 26 runs (spin-polarised): from 11 s (21 atoms, 40 k-points) to 34 s (42 atoms, 24 k-points) on 16 vCPUs (AMD EPYC), summing to 10 min.", "UppASD, classical Heisenberg Monte Carlo temperature scan with the model's ground state (2 spins and 16 couplings per cell, supercells of some thousands of spins): 27 s on 16 vCPUs (AMD EPYC).", "Together these used 2.8 vCPU-hours."]}}